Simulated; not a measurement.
{"formula": "BaTm2O4", "space_group": "Pnma", "property": "phonon spectrum", "method": {"name": "harmonic phonons by finite displacements in r²SCAN", "program": "Our DFT code for the forces and phonopy 4.13 for the interpolation, with our own scripts for the force constants and sums", "known_error": "In our tests of r²SCAN on insulators without moments, the highest optical frequency at Γ, without any longitudinal shift, was typically 1.3% from the measured one (91 crystals) and the entropy at 298 K 1.2% (62), with nine in ten within about 6 and 4%, but one soft polar mode was 30% too low."}, "notes": ["The force constants are from frozen waves at 12 distinct wavevectors, on a superlattice that is at least 13 Å across.", "The LO–TO splitting is from Born charges and ε∞ found by perturbation theory in our DFT code with r²SCAN.", "The sums over the modes are given whether or not the crystal survives to each temperature, and leave out anharmonicity and thermal expansion.", "The sums also lack the part of the 4f electrons that are held in the core.", "An instability between the calculated wavevectors could be missed, as could a weak one to a uniform strain.", "The Debye temperature is that of a Debye spectrum with the same mean frequency, and can lie far from the usual one, which rests on the sound waves.", "The dispersion's lines are in the reciprocal axes of the conventional cell, and run from Γ up to the wave that doubles the primitive cell. A point with * is interpolated, which is least sure for the lowest branches, and can make a real mode imaginary. At ζ = 0 the longitudinal modes have their shift for that direction.", "Wavevectors q are in the reciprocal axes of the conventional cell.", "Our tests of these vibrations against measurement had no crystal with a partly filled 4f shell in the core.", "The remaining notes are on the crystal's structure and ground state.", "Tm is calculated as trivalent, with its 4f electrons held in the core, so their moment and levels are left out. Its PAW file is pslibrary's, regenerated with an added f projector that was set by agreement with VASP.", "Tm's empty 4f level may really lie below the conduction band, and narrow the gap.", "The gap in r²SCAN is usually too narrow, unless a real 4f level lies inside it."], "caution": "The crystal's structure or ground state is in some doubt; see the notes after the results.", "structure": {"cell": {"a": 10.304, "b": 3.39, "c": 11.943}, "sites": [["Ba", "4c", 0.2466, 0.25, 0.1497], ["Tm", "4c", 0.0725, 0.25, 0.3894], ["Tm", "4c", 0.0781, 0.25, 0.892], ["O", "4c", 0.0695, 0.25, 0.5737], ["O", "4c", 0.2908, 0.25, 0.8453], ["O", "4c", 0.3866, 0.25, 0.5176], ["O", "4c", 0.4808, 0.25, 0.2828]], "relaxed_in": "r²SCAN", "starting_structure": "a calculated one from the Materials Project"}, "values": {"has_imaginary_modes": false, "highest_frequency_cm-1": 587, "optical_frequencies_at_gamma_cm-1": [52, 67, 67, 69, 70, 71, 72, 73, 79, 80, 80, 86, 87, 94, 95, 95, 98, 102, 103, 117, 120, 125, 130, 142, 153, 155, 163, 169, 173, 177, 180, 187, 188, 225, 226, 245, 250, 251, 259, 271, 274, 278, 283, 290, 291, 296, 300, 304, 326, 333, 336, 336, 338, 338, 350, 350, 367, 372, 384, 384, 385, 386, 386, 396, 396, 397, 423, 427, 442, 445, 469, 482, 492, 499, 550, 551, 553, 578, 579, 580, 586], "frequencies_at_zone_boundary_cm-1": {"q = (0, 0, 1/2)": [36, 36, 38, 38, 65, 65, 67, 67, 74, 74, 78, 78, 81, 81, 85, 85, 86, 86, 95, 95, 99, 99, 120, 120, 135, 135, 145, 145, 161, 161, 168, 168, 180, 180, 188, 188, 224, 224, 254, 254, 265, 265, 267, 267, 285, 285, 292, 292, 304, 304, 321, 321, 336, 336, 338, 338, 353, 353, 362, 362, 378, 378, 391, 391, 392, 392, 396, 396, 423, 423, 443, 443, 474, 474, 495, 495, 548, 548, 555, 555, 578, 578, 586, 586], "q = (1/2, 0, 0)": [41, 41, 44, 44, 60, 60, 72, 72, 75, 75, 77, 77, 80, 80, 85, 85, 87, 87, 98, 98, 101, 101, 122, 122, 126, 126, 141, 141, 152, 152, 174, 174, 180, 180, 194, 194, 218, 218, 244, 244, 265, 265, 271, 271, 285, 285, 288, 288, 310, 310, 331, 331, 333, 333, 342, 342, 351, 351, 372, 372, 384, 384, 386, 386, 397, 397, 397, 397, 412, 412, 438, 438, 475, 475, 495, 495, 548, 548, 554, 554, 579, 579, 584, 584], "q = (1/2, 0, 1/2)": [51, 51, 53, 53, 53, 53, 56, 56, 72, 72, 77, 77, 91, 91, 96, 96, 98, 98, 99, 99, 104, 104, 110, 110, 122, 122, 122, 122, 163, 163, 171, 171, 180, 180, 193, 193, 226, 226, 238, 238, 272, 272, 275, 275, 280, 280, 291, 291, 312, 312, 330, 330, 330, 330, 333, 333, 353, 353, 378, 378, 380, 380, 392, 392, 396, 396, 399, 399, 414, 414, 435, 435, 475, 475, 494, 494, 548, 548, 554, 554, 578, 578, 585, 585], "q = (0, 1/2, 1/2)": [77, 77, 81, 81, 88, 88, 91, 91, 113, 113, 118, 118, 121, 121, 122, 122, 126, 126, 134, 134, 137, 137, 143, 143, 158, 158, 170, 170, 191, 191, 195, 195, 203, 203, 206, 206, 228, 228, 244, 244, 251, 251, 252, 252, 307, 307, 313, 313, 323, 323, 337, 337, 342, 342, 351, 351, 372, 372, 380, 380, 391, 391, 400, 400, 406, 406, 416, 416, 416, 416, 431, 431, 438, 438, 444, 444, 522, 522, 525, 525, 532, 532, 544, 544], "q = (0, 1/2, 0)": [78, 78, 81, 81, 87, 87, 91, 91, 112, 112, 113, 113, 121, 121, 126, 126, 131, 131, 131, 131, 138, 138, 145, 145, 158, 158, 168, 168, 191, 191, 194, 194, 201, 201, 206, 206, 235, 235, 242, 242, 245, 245, 254, 254, 309, 309, 309, 309, 326, 326, 340, 340, 342, 342, 350, 350, 365, 365, 378, 378, 393, 393, 399, 399, 403, 403, 407, 407, 431, 431, 436, 436, 437, 437, 440, 440, 522, 522, 523, 523, 538, 538, 539, 539], "q = (1/2, 1/2, 1/2)": [79, 79, 79, 79, 87, 87, 87, 87, 116, 116, 116, 116, 124, 124, 124, 124, 129, 129, 129, 129, 141, 141, 141, 141, 163, 163, 163, 163, 191, 191, 191, 191, 205, 205, 205, 205, 237, 237, 237, 237, 252, 252, 252, 252, 316, 316, 316, 316, 327, 327, 327, 327, 343, 343, 343, 343, 378, 378, 378, 378, 392, 392, 392, 392, 410, 410, 410, 410, 428, 428, 428, 428, 440, 440, 440, 440, 521, 521, 521, 521, 540, 540, 540, 540], "q = (1/2, 1/2, 0)": [80, 80, 80, 80, 87, 87, 87, 87, 112, 112, 112, 112, 124, 124, 124, 124, 133, 133, 133, 133, 143, 143, 143, 143, 160, 160, 160, 160, 190, 190, 190, 190, 205, 205, 205, 205, 239, 239, 239, 239, 250, 250, 250, 250, 316, 316, 316, 316, 326, 326, 326, 326, 345, 345, 345, 345, 373, 373, 373, 373, 398, 398, 398, 398, 405, 405, 405, 405, 431, 431, 431, 431, 439, 439, 439, 439, 522, 522, 522, 522, 539, 539, 539, 539]}, "dispersion_cm-1": {"(ζ, 0, 0)": {"ζ = 0": [0, 0, 0, 52, 67, 67, 69, 70, 71, 72, 73, 79, 80, 81, 86, 87, 94, 95, 95, 98, 102, 103, 117, 121, 125, 130, 142, 153, 163, 164, 169, 173, 177, 180, 187, 188, 225, 226, 247, 250, 259, 259, 271, 274, 278, 283, 290, 296, 300, 304, 326, 333, 335, 336, 338, 338, 350, 350, 367, 372, 384, 384, 385, 386, 386, 396, 397, 397, 412, 423, 442, 445, 468, 482, 492, 499, 547, 550, 553, 556, 578, 579, 580, 586], "ζ = 1/4*": [22, 23, 40, 53, 60, 64, 65, 70, 72, 74, 74, 79, 79, 80, 87, 87, 91, 96, 96, 101, 103, 108, 112, 114, 128, 136, 138, 142, 160, 162, 170, 172, 179, 179, 190, 191, 219, 229, 232, 255, 260, 268, 271, 271, 277, 283, 290, 294, 306, 307, 328, 332, 332, 336, 339, 340, 350, 351, 368, 377, 380, 384, 385, 386, 386, 396, 397, 403, 412, 417, 441, 441, 470, 480, 493, 498, 547, 549, 554, 555, 578, 579, 582, 586], "ζ = 1/2": [41, 41, 44, 44, 60, 60, 72, 72, 75, 75, 77, 77, 80, 80, 85, 85, 87, 87, 98, 98, 101, 101, 122, 122, 126, 126, 141, 141, 152, 152, 174, 174, 180, 180, 194, 194, 218, 218, 244, 244, 265, 265, 271, 271, 285, 285, 288, 288, 310, 310, 331, 331, 333, 333, 342, 342, 351, 351, 372, 372, 384, 384, 386, 386, 397, 397, 397, 397, 412, 412, 438, 438, 475, 475, 495, 495, 548, 548, 554, 554, 579, 579, 584, 584]}, "(0, ζ, 0)": {"ζ = 0": [0, 0, 0, 52, 67, 67, 69, 70, 71, 72, 73, 79, 80, 81, 86, 87, 94, 95, 95, 98, 102, 103, 117, 120, 125, 130, 142, 153, 155, 163, 169, 173, 177, 180, 187, 188, 225, 226, 245, 250, 251, 271, 274, 278, 283, 290, 291, 296, 299, 304, 326, 333, 335, 336, 338, 338, 350, 350, 367, 372, 383, 384, 385, 386, 386, 396, 397, 397, 423, 427, 442, 445, 469, 482, 492, 499, 547, 550, 551, 553, 578, 579, 580, 586], "ζ = 1/4": [60, 62, 76, 78, 79, 89, 92, 92, 92, 98, 104, 110, 111, 111, 117, 119, 121, 122, 125, 129, 131, 136, 144, 146, 150, 153, 153, 159, 159, 159, 168, 170, 171, 174, 177, 184, 226, 227, 242, 244, 256, 262, 264, 274, 292, 293, 314, 316, 318, 319, 323, 333, 336, 336, 346, 351, 353, 357, 374, 377, 387, 391, 393, 396, 403, 405, 405, 417, 420, 426, 428, 433, 449, 464, 464, 465, 529, 536, 539, 545, 551, 556, 556, 560], "ζ = 1/2": [78, 78, 81, 81, 87, 87, 91, 91, 112, 112, 113, 113, 121, 121, 126, 126, 131, 131, 131, 131, 138, 138, 145, 145, 158, 158, 168, 168, 191, 191, 194, 194, 201, 201, 206, 206, 235, 235, 242, 242, 245, 245, 254, 254, 309, 309, 309, 309, 326, 326, 340, 340, 342, 342, 350, 350, 365, 365, 378, 378, 393, 393, 399, 399, 403, 403, 407, 407, 431, 431, 436, 436, 437, 437, 440, 440, 522, 522, 523, 523, 538, 538, 539, 539]}, "(0, 0, ζ)": {"ζ = 0": [0, 0, 0, 52, 67, 67, 69, 70, 71, 72, 73, 79, 80, 81, 86, 87, 94, 95, 95, 98, 102, 103, 117, 120, 128, 130, 148, 153, 155, 163, 169, 173, 177, 180, 187, 188, 226, 227, 245, 250, 251, 259, 274, 278, 283, 289, 291, 296, 300, 304, 326, 333, 335, 336, 338, 338, 350, 350, 359, 367, 372, 384, 385, 386, 386, 396, 397, 397, 423, 427, 442, 445, 469, 477, 492, 499, 547, 551, 553, 554, 578, 579, 585, 586], "ζ = 1/4*": [19, 20, 35, 48, 56, 64, 68, 71, 73, 74, 77, 81, 81, 82, 83, 88, 88, 94, 95, 96, 101, 103, 107, 121, 134, 139, 139, 150, 158, 164, 165, 174, 176, 181, 187, 188, 224, 226, 249, 252, 256, 261, 274, 274, 280, 290, 292, 294, 300, 305, 320, 332, 333, 334, 338, 346, 350, 352, 352, 367, 380, 381, 382, 389, 390, 395, 396, 397, 422, 426, 442, 444, 471, 476, 493, 497, 548, 550, 554, 555, 577, 581, 583, 587], "ζ = 1/2": [36, 36, 38, 38, 65, 65, 67, 67, 74, 74, 78, 78, 81, 81, 85, 85, 86, 86, 95, 95, 99, 99, 120, 120, 135, 135, 145, 145, 161, 161, 168, 168, 180, 180, 188, 188, 224, 224, 254, 254, 265, 265, 267, 267, 285, 285, 292, 292, 304, 304, 321, 321, 336, 336, 338, 338, 353, 353, 362, 362, 378, 378, 391, 391, 392, 392, 396, 396, 423, 423, 443, 443, 474, 474, 495, 495, 548, 548, 555, 555, 578, 578, 586, 586]}}, "density_of_states": {"bin_width_cm-1": 40, "percent_of_modes": [0, 6, 15, 12, 9, 4, 6, 6, 10, 9, 8, 4, 1, 7, 2]}, "mean_frequency_cm-1": 273, "mean_frequency_by_element_cm-1": {"Ba": 118, "Tm": 140, "O": 377}, "debye_temperature_of_the_mean_frequency_K": 523, "widest_gap_cm-1": 19, "branch_groups": [{"branches": 36, "range_cm-1": [0, 206], "kinetic_energy_percent": {"Tm": 63, "Ba": 33}}, {"branches": 40, "range_cm-1": [217, 499], "kinetic_energy_percent": {"O": 96}}, {"branches": 8, "range_cm-1": [518, 587], "kinetic_energy_percent": {"O": 98}}], "zero_point_energy_meV_per_atom": 50.7, "vibrational_free_energy_meV_per_atom": {"50 K": 50, "100 K": 48, "200 K": 35, "298 K": 14, "600 K": -91, "1000 K": -288}, "vibrational_entropy_J_per_K_mol_atoms": {"50 K": 2.1, "100 K": 7.2, "200 K": 17.1, "298 K": 24.9, "600 K": 40.8, "1000 K": 53.2}, "isochoric_heat_capacity_J_per_K_mol_atoms": {"50 K": 4.6, "100 K": 10.5, "200 K": 17.9, "298 K": 21.1, "600 K": 23.8, "1000 K": 24.5}, "isochoric_specific_heat_at_298_K_J_per_g_K": 0.274, "mean_on_site_force_constant_N_per_m": {"Ba": 132, "Tm": 239, "O": 145}, "rms_displacement_along_one_axis_at_298_K_Å": {"Ba": 0.076, "Tm": 0.063, "O": 0.078}, "rms_displacement_along_one_axis_at_0_K_Å": {"Ba": 0.034, "Tm": 0.029, "O": 0.056}, "rms_displacement_by_axis_at_298_K_Å": {"Ba": {"a": 0.073, "b": 0.073, "c": 0.082}, "Tm": {"a": 0.065, "b": 0.06, "c": 0.063}, "O": {"a": 0.08, "b": 0.074, "c": 0.08}}}, "ground_state": {"method": "r²SCAN", "program": "our DFT code", "energy_above_hull_meV_per_atom": 0, "magnetic_order_without_4f_moments": "none"}, "notes_on_the_results": {"notes": ["The optical frequencies at Γ are without the shift of the longitudinal modes, which takes none above the highest.", "The zone's boundary is listed only where a wave doubles the cell. The softest mode there has 61% of its kinetic energy on Tm and 30% on Ba, and moves the atoms mostly along b.", "The remaining notes are on the crystal's structure and ground state.", "Learned potentials relaxed some other structures of this formula and put them higher, and DFT didn't calculate them, so one may still be lower."]}, "run_times": {"this_property": ["Our DFT code, r²SCAN single point (28 atoms, 32 k-points): 37 s on 4 vCPUs (AMD EPYC).", "Our DFT code, r²SCAN single point, 158 runs: from 13 s (28 atoms, 32 k-points) to 3.2 min (112 atoms, 8 k-points) on 16 vCPUs, summing to 1.8 h.", "Our DFT code, r²SCAN DFPT permittivity and Born charges with their ground state (28 atoms, 24 k-points, 160-point k-mesh for the field's response in a reduced basis): 8.1 min on 16 vCPUs (AMD EPYC).", "phonopy, phonon spectrum and thermal properties from given force constants (28 atoms): 5 s on 4 vCPUs (AMD EPYC).", "phonopy, phonon density of states from given force constants (28 atoms): 2 s on 4 vCPUs (AMD EPYC).", "phonopy, phonon dispersion from given force constants (28 atoms): 2 s on 4 vCPUs (AMD EPYC).", "Together these used 31 vCPU-hours."]}}